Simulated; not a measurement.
{"formula": "C15H7NO3", "space_group": "P2_1", "property": "Bader charges", "method": {"name": "r²SCAN+rVV10, with Bader's analysis of the density", "program": "our DFT code", "known_error": "In our tests on over 100 crystals, our DFT code's and VASP's mean charges of an element differed by 0.01 e in the median, and by about 0.3 e at most, in perchlorates, where our DFT code's match a calculation with all the electrons."}, "notes": ["Sites are numbered by element in the order of the structure's list, and are given only where an element's atoms differ by 0.05 e or more.", "A Bader charge is not an oxidation state: in a salt it's usually smaller, and in an alloy it also counts how the atoms share the space.", "Our own script averages the atoms' charges, and gives any maximum of the density on a bond between two like atoms of a non-metal or metalloid to those atoms."], "caution": "The crystal's structure or ground state is in some doubt; see the notes after the results.", "values": {"mean_charges_e": {"C": 0.26, "H": 0.15, "O": -1.2, "N": -1.33}, "charges_of_unlike_sites_e": {"C1": -0.04, "C2": -0.03, "C3": -0.03, "C4": 0.03, "C5": -0.02, "C6": 1.56, "C7": 1.02, "C8": -0.02, "C9": -0.02, "C10": -0.03, "C11": 0.0, "C12": 1.51, "C13": -0.03, "C14": -0.01, "C15": -0.05, "H1": 0.1, "H2": 0.11, "H3": 0.05, "H4": 0.54, "H5": 0.06, "H6": 0.15, "H7": 0.07}, "mean_basin_volumes_Å3": {"C": 9.4, "H": 5.5, "O": 18.0, "N": 14.0}}, "structure": {"cell": {"a": 7.647, "b": 5.234, "c": 12.366, "beta": 91.2}, "sites": [["C", "2a", 0.0166, 0, 0.1729], ["C", "2a", 0.0581, 0.1705, 0.0913], ["C", "2a", 0.0672, 0.1457, 0.667], ["C", "2a", 0.0985, 0.6233, 0.2843], ["C", "2a", 0.1376, 0.8066, 0.2031], ["C", "2a", 0.1456, 0.9766, 0.5826], ["C", "2a", 0.1518, 0.5305, 0.7709], ["C", "2a", 0.1826, 0.3387, 0.6891], ["C", "2a", 0.2185, 0.1569, 0.0398], ["C", "2a", 0.2222, 0.4395, 0.314], ["C", "2a", 0.3027, 0.7961, 0.1524], ["C", "2a", 0.3305, 0.3142, 0.6144], ["C", "2a", 0.3401, 0.9745, 0.0707], ["C", "2a", 0.3851, 0.4322, 0.2649], ["C", "2a", 0.4246, 0.607, 0.1858], ["H", "2a", 0.0368, 0.8163, 0.9306], ["H", "2a", 0.1901, 0.3022, 0.3759], ["H", "2a", 0.2472, 0.2933, 0.9765], ["H", "2a", 0.3869, 0.02, 0.501], ["H", "2a", 0.4668, 0.9668, 0.0329], ["H", "2a", 0.4801, 0.2882, 0.2882], ["H", "2a", 0.4482, 0.0988, 0.8513], ["O", "2a", 0.0898, 0.7775, 0.5457], ["O", "2a", 0.2543, 0.7059, 0.7934], ["O", "2a", 0.4548, 0.4567, 0.6026], ["N", "2a", 0.3006, 0.0931, 0.5554]], "relaxed_in": "r²SCAN+rVV10", "starting_structure": "a measured one from the Crystallography Open Database"}, "ground_state": {"method": "r²SCAN+rVV10", "program": "our DFT code", "energy_above_hull_meV_per_atom": 224, "magnetic_order": "none"}, "notes_on_the_results": {"notes": ["The remaining notes are on the crystal's structure and ground state.", "Its volume ends 6% smaller than in the measured structure from which it began. The calculation leaves out thermal and zero-point expansion.", "In our tests on crystals of molecules, so narrow a gap in r²SCAN+rVV10 was typically 25 to 40% narrower than HSE06's, which may itself be too narrow."]}, "run_times": {"this_property": ["Our DFT code, r²SCAN+rVV10 single point with Bader charges (52 atoms, 80 k-points): 34 s on 16 vCPUs (AMD EPYC)."]}}